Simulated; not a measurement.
{"formula": "InAl2Sb3", "space_group": "Cc", "property": "point defect", "of": {"defect": "interstitial Sb"}, "method": {"name": "HSE06 supercell at one k-point, with the atoms held where r²SCAN+rVV10 left them after a search in PBEsol, and corrected for its size", "program": "VASP 6.6.1, with our DFT code for the band gap and the permittivities, and pydefect 0.10.1 for the correction", "known_error": "This sort of defect wasn't checked systematically, but donors' levels deeper than 0.1 eV were 0.3 eV from measured ones on average, and anion vacancies' 0.5 eV."}, "notes": ["Charges from +3 to −3 were calculated, in a supercell of 48 atoms whose images lie 11.7 Å apart. There, at one mean-value k-point, away from Γ, VASP relaxed 23 defect structures with PBEsol, and then, with r²SCAN+rVV10, the best at each charge that the defect held. A relaxation stops, often at its first step in the second functional, once it is predicted to gain under 4 meV more in the first or 8 meV in the second, and that gain is counted. One that runs out of steps may have up to 50 meV left. The size correction (after Kumagai and Oba) uses a static permittivity of 12.8 to 12.9 by axis.", "Each charge's spin was chosen at a k-point that splits degenerate levels, and in PBEsol unless another came close there, so a higher one may be the true one. Only its likeliest places were calculated, so a lower one may have been missed. Only the nearest neighbours are listed, so longer bonds may be left out.", "The remaining notes are on the crystal's structure and ground state.", "The gap in r²SCAN+rVV10 is typically 20 to 30% too narrow, by our tests.", "With spin–orbit coupling a gap in r²SCAN+rVV10 is usually too narrow, so it needn't be nearer the real one than the gap without."], "caution": "Some of these results are doubtful; see the notes after them.", "structure": {"cell": {"a": 7.675, "b": 13.308, "c": 7.675, "beta": 109.31}, "sites": [["In", "4a", 0, 0.0856, 0], ["Al", "4a", 0.0003, 0.253, 0.5006], ["Al", "4a", 0.0006, 0.4171, 1.0001], ["Sb", "4a", 0.1111, 0.4177, 0.3686], ["Sb", "4a", 0.1311, 0.2583, 0.8701], ["Sb", "4a", 0.1344, 0.0909, 0.3869]], "relaxed_in": "r²SCAN+rVV10", "starting_structure": "a calculated one from the Alexandria database"}, "values": {"host_band_gap_eV": 1.62, "stable_charges": [3, 2, 1, 0, -1], "further_charges_may_be_stable": true, "transition_levels": [{"charges": "+3/+2", "above_valence_band_eV": 0.28, "below_conduction_band_eV": 1.34}, {"charges": "+2/+1", "above_valence_band_eV": 0.32, "below_conduction_band_eV": 1.3}, {"charges": "+1/0", "above_valence_band_eV": 0.34, "below_conduction_band_eV": 1.28}, {"charges": "0/-1", "above_valence_band_eV": 0.74, "below_conduction_band_eV": 0.87}]}, "ground_state": {"method": "r²SCAN+rVV10", "program": "our DFT code", "energy_above_hull_meV_per_atom": 1, "magnetic_order": "none"}, "notes_on_the_results": {"notes": ["VASP then ran HSE06 on six of the defect's structures and on the perfect cell, with the atoms held. Those are the states that were stable in r²SCAN or might become so, and the hybrid hasn't tested any other charge. The valence-band top is the perfect cell's highest level, moved by r²SCAN's step from its k-point to the true top, and the gap of 1.6 eV is HSE06's by our DFT code. These values leave out spin–orbit coupling, which narrows the ground state's gap by 0.21 eV.", "As the Fermi level rises through the gap, the defect's charge goes from +3 to +2, then +1, then 0, then −1. (+3/+2) lies 0.28 eV above the valence-band top and 1.34 eV below the conduction-band bottom. (+2/+1) lies 0.32 eV above the valence-band top and 1.30 eV below the conduction-band bottom. (+1/0) lies 0.34 eV above the valence-band top and 1.28 eV below the conduction-band bottom. (0/−1) lies 0.74 eV above the valence-band top and 0.87 eV below the conduction-band bottom.", "Counting from the valence-band top, the study from r²SCAN+rVV10's energies, in the same gap, has (+3/+2) at 0.23 eV; (+2/+1) at 0.30 eV; (+1/0) at 0.31 eV; (0/−1) at 0.68 eV.", "At a charge of −1, it has 1 In at 2.70 Å, 2 Al at 2.76 to 2.91 Å and 1 Sb at 2.84 Å, and one Sb atom has moved 1.4 Å away from it. At a charge of 0, with one unpaired electron and 58% of the atoms' spin on two Sb, it has 1 In at 2.73 Å, 1 Sb at 2.79 Å and 2 Al at 2.83 to 2.97 Å, and one Sb atom has moved 1.4 Å away from it. At a charge of +1, it has 2 Al at 2.67 to 2.78 Å, 3 Sb at 2.88 to 2.96 Å and 1 In at 3.00 Å. At a charge of +2, with one unpaired electron and 49% of the atoms' spin on one Sb, it has 3 Al at 2.89 Å, 1 In at 3.02 Å and 6 Sb at 3.04 to 3.35 Å. At a charge of +3, it has 3 Al at 2.96 Å, 1 In at 3.01 Å and 6 Sb at 3.11 to 3.22 Å.", "At a charge of −3 at least one starting structure didn't settle, or rearranged the whole cell, and is left out. That near the valence-band top, and at so high a charge, (+3/+2) may not lie in the gap at all, given the error of the correction for the cell's size. The search stops at a charge of +3, though the defect has more electrons to lose. So a level may be missing where the Fermi level is low.", "The charges +2 and +1 are stable by 0.02 eV at most, which is within this method's error, so they may not all be stable."]}, "run_times": {"this_property": ["Our DFT code, r²SCAN single point, 2 runs (12 atoms): 11 s (3×3×3 k-mesh) and 29 s (5×5×5 k-mesh) on 4 vCPUs (AMD EPYC).", "Our DFT code, r²SCAN single point with band energies (12 atoms, 3×3×3 k-mesh, bands at 72 k-points): 20 s on 16 vCPUs (AMD EPYC).", "Our DFT code, r²SCAN single point with band energies, 3 runs (12 atoms): from 13 s (3×3×3 k-mesh, bands at 8 k-points) to 20 s (4×4×4 k-mesh, bands at 4 k-points) on 4 vCPUs (AMD EPYC), summing to 53 s.", "Our DFT code, HSE06 single point with band energies (12 atoms, 36 k-points, bands at 2 k-points): 2.5 min on 16 vCPUs (AMD EPYC).", "Our DFT code, r²SCAN DFPT Γ-point phonons, permittivity and Born charges with their ground state (12 atoms, 4×4×4 k-mesh, 6×6×6 k-mesh for the density and further k-points of its own for the field's response): 7.3 min on 16 vCPUs (AMD EPYC).", "pydefect, finite-size charge corrections, 32 runs: 2 to 3 s each on 4 vCPUs (AMD EPYC), summing to 71 s.", "Its runs, timed or not, include those on the perfect crystal, and the semilocal search for the defect's structures."]}}